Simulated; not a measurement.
{"formula": "SnNb3O6", "space_group": "P6_3/mcm", "property": "band gap", "method": {"name": "HSE06, without phonons or spin–orbit coupling, but for the values that name the coupling", "program": "dft", "known_error": "In our tests HSE06 closed several narrow gaps, of up to 0.3 eV, and an optical one of 0.75 eV. A zero can also be false where the real crystal has a lower symmetry."}, "notes": ["The calculation keeps the crystal's symmetry, so it could miss a gap that needs orbitals or charges to order, or atoms to pair."], "values": {"band_gap_eV": 0.0, "band_gap_with_spin_orbit_eV": 0.0}, "structure": {"cell": {"a": 5.088, "c": 12.613}, "sites": [["Sn", "2b", 0, 0, 0], ["Nb", "2a", 0, 0, 0.25], ["Nb", "4c", "1/3", "2/3", 0.25], ["O", "12k", 0.3295, 0, 0.1511]], "relaxed_in": "r²SCAN", "starting_structure": "a guess, made by putting other elements into a known structure and scaling its cell"}, "ground_state": {"method": "r²SCAN", "program": "dft", "energy_above_hull_meV_per_atom": 202, "band_gap_eV": 0.0, "band_gap_with_spin_orbit_eV": 0.0, "magnetic_order": "none"}, "notes_on_the_results": {"notes": ["When HSE06 is made self-consistent with spin–orbit coupling, there is still no gap."]}, "run_times": {"this_property": ["HSE06 single point with band energies (20 atoms, 81 k-points, bands at 5 k-points): 2.6 min on 16 vCPUs (AMD EPYC).", "HSE06 single point (20 atoms, 81 k-points): 47 s on 16 vCPUs (AMD EPYC).", "r²SCAN+SOC single point with band energies (20 atoms, 147 k-points, with a search for the band edges over many further k-points): 3.2 min on 16 vCPUs (AMD EPYC).", "HSE06+SOC single point with band energies (20 atoms, 81 k-points, bands at 2 k-points): 8.5 min on 16 vCPUs (AMD EPYC).", "Together these used 4.0 vCPU-hours."]}}